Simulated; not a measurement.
{"formula": "Cs2PdH2", "space_group": "I4/mmm", "property": "relaxed structure and formation energy", "method": {"name": "r²SCAN+rVV10", "program": "dft"}, "notes": ["A learned potential took the relaxation's first steps, and DFT finished it. No distortion of lower symmetry was looked for, except any that an order of spins or orbitals brings, so the crystal may be unstable against one.", "The hull is built from a list of measured and predicted phases of these elements, in the same method. Most of those were relaxed by a learned potential and then loosely by DFT, which in a few left the potential's cell as it was.", "In our tests the cohesive energies of 22 transition metals missed by 0.4 eV per atom on average, and a compound carries its elements' errors in proportion.", "The formation energy leaves out zero-point energy, which matters with so much hydrogen.", "The formation energy is relative to bcc Cs, fcc Pd (ferromagnetic in r²SCAN+rVV10, unlike the real metal; the moments lower that metal by about 10 meV per Pd atom) and H₂ molecules.", "The gap in r²SCAN+rVV10 is typically 20 to 30% too narrow, by our tests."], "values": {"formation_energy_eV_per_atom": -0.317, "energy_above_hull_meV_per_atom": 0, "cohesive_energy_eV_per_atom": 2.45, "band_gap_eV": 1.58, "gap_is_direct": false, "least_direct_gap_eV": 1.6, "density_g_per_cm3": 4.82, "volume_Å3_per_atom": 25.77, "magnetic_order": "none", "dimensions_of_bonding": 3, "is_polar": false, "nearest_neighbours_Å": {"Pd–H": 1.69, "Cs–H": 3.07}, "neighbours": {"Cs": "5 H (1 at 3.07 and 4 at 3.13 Å) [CsH₅ square pyramid]", "Pd": "2 H at 1.69 Å (180° apart)", "H": "1 Pd at 1.69 Å and 5 Cs (1 at 3.07 and 4 at 3.13 Å)"}, "shortest_distances_of_other_pairs_Å": {"Cs–Pd": 3.63, "Cs–Cs": 3.67}, "lowest_mixture_of_other_formulas": [{"formula": "Cs3PdH3", "space_group": "P4_2/mnm", "share_of_atoms": 0.7, "formation_energy_eV_per_atom": -0.314, "structure_is_by_analogy": true}, {"formula": "CsPdH", "space_group": "Cmcm", "share_of_atoms": 0.3, "formation_energy_eV_per_atom": -0.281, "structure_is_from": "Alexandria"}], "energy_above_that_mixture_meV_per_atom": -13}, "structure": {"cell": {"a": 4.422, "c": 13.177}, "sites": [["Cs", "4e", 0, 0, 0.3606], ["Pd", "2a", 0, 0, 0], ["H", "4e", 0, 0, 0.1279]], "relaxed_in": "r²SCAN+rVV10", "before_relaxation": {"source": "a calculated one, made by putting other elements into a structure from the Materials Project or the Crystallography Open Database and relaxing it with the learned potential PET-OMat", "space_group": "I4/mmm", "cell": {"a": 4.55, "c": 13.639}, "sites": [["Cs", "4e", 0, 0, 0.363], ["Pd", "2a", 0, 0, 0], ["H", "4e", 0, 0, 0.1248]]}}, "notes_on_the_results": {"notes": ["Another structure of this formula, one from our own calculations in space group Pnma, lies 1 meV per atom above the crystal, which counts as a tie, and its volume is about 7% larger.", "The relaxed crystal is itself among the listed phases, one built by analogy with a form of Na₂PdH₂.", "No moments survive from a start with parallel spins.", "The band gap is indirect, from the zone-boundary point k = (0.5, 0, 0.5) to a point near k = (0.46, 0, 0). At their nearest, the two edges' k-points lie 0.25 Å⁻¹ apart. The least direct gap lies at a point near k = (0.46, 0, 0). Here k is in the reciprocal axes of the conventional cell."], "on_the_method": {"known_error": "On compounds with a large volume per atom in our tests, it missed measured formation enthalpies by 0.06 eV per atom and volumes by 1.7% on average. Its competing phases and elements may have used any of our builds. Put on one zero, their energies agreed within 0.13 meV per atom in nine of ten, but about one magnetic run in fifty ended in another state."}}, "run_times": {"relaxation_and_ground_state": ["The learned potential PET-MAD, first guess at the structure, which DFT may not use (5 atoms): 17 s on 4 vCPUs (AMD EPYC).", "r²SCAN+rVV10 single point, 2 runs (5 atoms): 4 s (288 k-points) and 8 s (75 k-points, spin-polarised) on 4 vCPUs (Intel Xeon).", "r²SCAN+rVV10 relaxation (5 atoms, 75 k-points, 5 steps): 7 s on 4 vCPUs (Intel Xeon).", "r²SCAN+rVV10 single point with band energies, 3 runs (5 atoms, 75 k-points): from 4 s (bands at 22 k-points) to 5 s (bands at 30 k-points) on 4 vCPUs (Intel Xeon), summing to 14 s.", "Together these used 3.3 vCPU-minutes."]}}